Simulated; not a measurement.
{"formula": "ScCoRuAl", "space_group": "F-43m", "property": "relaxed structure and formation energy", "method": {"name": "r²SCAN", "program": "dft", "known_error": "On magnetic metals in our tests, it missed measured formation enthalpies by 0.08 eV per atom and volumes by 2% on average. Its competing phases and elements may have used any of our builds. Put on one zero, their energies agreed within 0.13 meV per atom in nine of ten, but about one magnetic run in fifty ended in another state."}, "notes": ["A learned potential took the relaxation's first steps, and DFT finished it. No distortion of lower symmetry was looked for, except any that an order of spins or orbitals brings, so the crystal may be unstable against one.", "The hull is built from a list of measured and predicted phases of these elements, in the same method. Most of those were relaxed by a learned potential and then loosely by DFT, which in a few left the potential's cell as it was.", "In our tests the cohesive energies of 22 transition metals missed by 0.4 eV per atom on average, and a compound carries its elements' errors in proportion.", "The states at the Fermi level are averaged over about 0.1 eV.", "Our list of phases has no other structure of this formula, so none was compared.", "r²SCAN puts the magnetic metals Cr, Fe and Co too low in energy beside many of their compounds, so one that has been made can seem unstable, most of all where that element is among its competing phases. In our tests, the formation energies of CoSb, Co₂P, Zr₂Co, HfCo₂, FeGe, FeSi and Cr₃Si lay about 0.1 to 0.2 eV per atom above measured ones, but those of Pt's alloys with Cr or Fe (CrPt₃, FePt, FePt₃ and Fe₃Pt) lay about as far below.", "r²SCAN can give a metal moments that are too large, or that the real one lacks, and can choose the wrong order."], "structure": {"cell": {"a": 6.097}, "sites": [["Sc", "4a", 0, 0, 0], ["Co", "4c", 0.25, 0.25, 0.25], ["Ru", "4d", 0.75, 0.75, 0.75], ["Al", "4b", 0.5, 0.5, 0.5]], "relaxed_in": "r²SCAN", "before_relaxation": {"source": "a calculated one from the Open Quantum Materials Database", "space_group": "F-43m", "cell": {"a": 6.106}, "sites": [["Sc", "4a", 0, 0, 0], ["Co", "4c", 0.25, 0.25, 0.25], ["Ru", "4d", 0.75, 0.75, 0.75], ["Al", "4b", 0.5, 0.5, 0.5]]}}, "values": {"formation_energy_eV_per_atom": -0.502, "energy_above_hull_meV_per_atom": 54, "cohesive_energy_eV_per_atom": 5.16, "band_gap_eV": 0.0, "states_at_fermi_level_per_eV_per_atom": 0.92, "unenhanced_sommerfeld_coefficient_mJ_per_K2_per_mol_of_atoms": 2.18, "density_g_per_cm3": 6.8, "volume_Å3_per_atom": 14.16, "magnetic_order": "antiferromagnetic", "kind_of_order_is_decided_in_this_method": true, "net_moment_μB_per_formula_unit": 0.0, "dimensions_of_bonding": 3, "is_polar": false, "nearest_neighbours_Å": {"Co–Al": 2.64, "Sc–Ru": 2.64}, "neighbours": {"Sc": "4 Ru at 2.64 Å, 4 Co at 2.64 Å and 6 Al at 3.05 Å", "Co": "4 Al at 2.64 Å, 4 Sc at 2.64 Å and 6 Ru at 3.05 Å", "Ru": "4 Sc at 2.64 Å, 4 Al at 2.64 Å and 6 Co at 3.05 Å", "Al": "4 Co at 2.64 Å, 4 Ru at 2.64 Å and 6 Sc at 3.05 Å"}, "lowest_mixture_of_other_formulas": [{"formula": "Sc6Ru5Al", "space_group": "Immm", "share_of_atoms": 0.375, "formation_energy_eV_per_atom": -0.613, "structure_is_from": "Alexandria"}, {"formula": "CoRuAl2", "space_group": "Fm-3m", "share_of_atoms": 0.344, "formation_energy_eV_per_atom": -0.642, "structure_is_from": "the Materials Project"}, {"formula": "ScCo2", "space_group": "Fd-3m", "share_of_atoms": 0.188, "formation_energy_eV_per_atom": -0.275, "structure_is_from": "the Materials Project"}, {"formula": "Co5RuAl6", "space_group": "Cmmm", "share_of_atoms": 0.094, "formation_energy_eV_per_atom": -0.573, "structure_is_from": "Alexandria"}], "energy_above_that_mixture_meV_per_atom": 54}, "notes_on_the_results": {"notes": ["The formation energy is relative to hcp Sc (ferromagnetic in r²SCAN, unlike the real metal; the moments lower that metal by about 40 meV per Sc atom), ferromagnetic fcc Co (lower in r²SCAN than its usual form), hcp Ru and fcc Al."]}, "run_times": {"relaxation_and_ground_state": ["The learned potential PET-OMat, first guess at the structure, which DFT may not use (4 atoms): 7 s on 4 vCPUs (AMD EPYC).", "r²SCAN single point, 11 runs: from 5 s (4 atoms, 9×9×9 k-mesh, light settings) to 21 s (8 atoms, 512 k-points, spin-polarised, light settings) on 4 vCPUs, summing to 2.1 min.", "r²SCAN single point (8 atoms, 2,048 k-points, spin-polarised): 22 s on 16 vCPUs (AMD EPYC).", "r²SCAN relaxation, 3 runs (4 atoms): from 7 s (9×9×9 k-mesh, 4 steps) to 24 s (16×16×16 k-mesh, 5 steps) on 4 vCPUs (AMD EPYC), summing to 42 s.", "r²SCAN relaxation (8 atoms, 392 k-points, spin-polarised, 5 steps): 10 s on 16 vCPUs (AMD EPYC).", "r²SCAN single point with band energies (8 atoms, 2,048 k-points, bands at 213 k-points, spin-polarised): 32 s on 16 vCPUs (AMD EPYC).", "Together these used 29 vCPU-minutes."]}}